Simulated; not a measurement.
{"formula": "BaSrCu2P2", "space_group": "P-3m1", "property": "band gap", "method": {"name": "HSE06, without phonons or spin–orbit coupling", "program": "dft", "known_error": "In our tests HSE06 closed several narrow gaps, of up to 0.3 eV, and an optical one of 0.75 eV. A zero can also be false where the real crystal has a lower symmetry."}, "values": {"band_gap_eV": 0.0}, "structure": {"cell": {"a": 4.144, "c": 8.866}, "sites": [["Ba", "1a", 0, 0, 0], ["Sr", "1b", 0, 0, 0.5], ["Cu", "2d", "1/3", "2/3", 0.2619], ["P", "2d", "1/3", "2/3", 0.738]], "relaxed_in": "r²SCAN", "starting_structure": "a calculated one from the Open Quantum Materials Database"}, "ground_state": {"method": "r²SCAN", "program": "dft", "energy_above_hull_meV_per_atom": 2, "band_gap_eV": 0.0, "magnetic_order": "none"}, "notes_on_the_results": {"notes": ["The bands touch, cross or nearly do, so any gap is under 0.05 eV.", "The band edges aren't followed once the gap has closed, so how far the bands overlap or have crossed is unknown."]}, "run_times": {"this_property": ["HSE06 single point with band energies (6 atoms, 144 k-points, bands at 2 k-points): 40 s on 16 vCPUs (Intel Xeon)."]}}